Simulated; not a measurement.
{"subject": "Segregation of S in place of Cu to the (112)[1-10] symmetric tilt boundary of CuAl2 (θ phase)", "series": ["Guests in place of Cu at the (112)[1-10] symmetric tilt boundary of CuAl2 (θ phase), in which the guest changes", "S in place of Cu at the grain boundaries of CuAl2 (θ phase), in which the boundary changes"], "method": "Plane-wave PAW r²SCAN, at a cutoff of 450 eV, with no spin–orbit coupling, zero-point energy or entropy. The periodic cell has 138 sites and one guest for every 0.83 nm² of the boundary, 9.8 Å from its images. Its size is fixed, and its second boundary, whose atoms are held, is 12.1 Å away. The learned potential PET-MAD proposed forms at the boundary from 61 starts. r²SCAN relaxed 8 of those forms, mostly the likeliest to be lowest. The perfect crystal, in a cell of 96 sites, was searched likewise. Throughout, the perfect crystal included, the guest replaces one Cu atom. It may prefer another sort of site, which isn't compared here. A guest beside a vacancy wasn't tried, and a large one may lie lower there. Relaxations ran to 0.015 eV/Å, looser than the program's default, on 6 k-points with a Gaussian smearing of 0.25 eV. Each energy is a single point on 31 k-points, at a smearing of 0.15 eV, with a search for lower electronic states, extrapolated to no smearing. In those the program solves a few k-points and interpolates to the rest, which isn't its default, and the search's trials take a coarser mesh. The other cells' meshes are about as dense. The other methods are such single points on r²SCAN's lowest structures, scaled to their own volume of CuAl2: PBEsol (360 eV, lengths × 1.0011) and RPBE (360 eV, lengths × 1.0199). Neighbours are an element's atoms up to 1.25 times as far as its nearest. A Bader charge is left out where the program warned that the basins are ill-defined. A segregation energy is a form's energy less that of the guest's lowest form in the perfect crystal, so a negative one means that the boundary binds it. Whether the guest would dissolve or precipitate isn't tested.", "known_errors": "In our tests on 6 cases in conducting compounds, twice the area moved the lowest segregation energy by 0.03 eV on average (3% of the mean size, and at most 0.05 eV), and the change in the work of separation by 0.02 eV on average (2% of the mean size, and at most 0.03 eV). Harder searches on other potentials found a form over 0.05 eV lower, in the bulk or at the boundary, in 1 of 20 random cases, and on the faces in 1 of 20. The wider cells were of NiAl, RuAl and TiN, the searches were in those, ZrN and TaN, and neither had a silicide or an antisite.", "lab_check": "Too few measurements could be compared to pass or fail our segregation energies in conducting compounds. Against the only one, a loosely measured free energy in NiAl, r²SCAN bound the guest too strongly, by 438% of the measured size.", "clean_boundary": {"method": "r²SCAN", "crystal": "θ phase", "disorientation_deg": 59.03, "energy_J_m2": 0.232, "excess_volume_A": 0.06, "work_of_separation_J_m2": 2.27, "roomiest_hole_radius_A": 2.33, "roomiest_hole_radius_in_the_bulk_A": 1.85, "repeat_in_coincidence_cells": 2, "found_by": "A search of 14,672 trials on interatomic potentials, ranked by the learned PET-MAD, varied the grains' slide, the boundary's number of atoms and its repeat, at the crystal's composition. r²SCAN relaxed the lowest candidates, and this is the lowest of those that ended soundly, or the simplest that ties with it."}, "in_the_perfect_crystal": [{"form": "off its site, with one Cu site left empty 2.8 Å away", "r²SCAN": {"site_without_the_guest": {"neighbours": "2 Cu at a mean 2.40 Å and 8 Al at a mean 2.56 Å", "Voronoi_volume_A3": 12.1}, "guest_off_that_site_A": 2.8, "guest_to_neighbours_A": {"Al": [2.24, 2.24, 2.31, 2.31]}, "guest_Voronoi_volume_A3": 15.3, "largest_move_of_the_host_A": 0.62}}], "at_the_boundary": [{"form": "in place of Cu, 0.3 Å from the plane", "such_places_per_nm2": 1.21, "r²SCAN": {"site_without_the_guest": {"neighbours": "7 Al at a mean 2.52 Å and 3 Cu at a mean 2.75 Å", "Voronoi_volume_A3": 13.1}, "guest_off_that_site_A": 1.19, "guest_to_neighbours_A": {"Al": [2.27, 2.27, 2.34, 2.48]}, "guest_Voronoi_volume_A3": 16.3, "largest_move_of_the_host_A": 0.82, "guest_Bader_charge_e": -1.85, "segregation_energy_eV": -0.99}}, {"form": "in place of Cu, 0.6 Å from the plane", "such_places_per_nm2": 1.21, "r²SCAN": {"site_without_the_guest": {"neighbours": "7 Al at a mean 2.59 Å and 2 Cu at a mean 2.60 Å", "Voronoi_volume_A3": 13.8}, "guest_off_that_site_A": 1.0, "guest_to_neighbours_A": {"Al": [2.21, 2.33, 2.34, 2.67], "Cu": [2.98, 3.42, 3.45, 3.62, 3.67]}, "guest_Voronoi_volume_A3": 16.1, "largest_move_of_the_host_A": 0.69, "guest_Bader_charge_e": -1.84, "segregation_energy_eV": -0.75}}, {"form": "in place of Cu, 0.6 Å from the plane (the roomiest site)", "such_places_per_nm2": 1.21, "r²SCAN": {"site_without_the_guest": {"neighbours": "9 Al at a mean 2.68 Å and 2 Cu at a mean 2.70 Å", "Voronoi_volume_A3": 13.9}, "guest_off_that_site_A": 1.05, "guest_to_neighbours_A": {"Al": [2.29, 2.29, 2.32, 2.66, 2.76]}, "guest_Voronoi_volume_A3": 15.7, "largest_move_of_the_host_A": 0.51, "segregation_energy_eV": -0.68}}, {"form": "in place of Cu, 0.6 Å from the plane", "such_places_per_nm2": 1.21, "r²SCAN": {"site_without_the_guest": {"neighbours": "9 Al at a mean 2.58 Å and 1 Cu at a mean 2.52 Å", "Voronoi_volume_A3": 12.7}, "guest_off_that_site_A": 1.47, "guest_to_neighbours_A": {"Al": [2.31, 2.31, 2.38, 2.54, 2.58]}, "guest_Voronoi_volume_A3": 16.6, "largest_move_of_the_host_A": 0.73, "segregation_energy_eV": -0.66}}, {"form": "in place of Cu, 1.5 Å from the plane", "such_places_per_nm2": 1.21, "r²SCAN": {"site_without_the_guest": {"Voronoi_volume_A3": 12.8}, "guest_off_that_site_A": 1.03, "guest_to_neighbours_A": {"Al": [2.33, 2.35, 2.43, 2.54, 2.63]}, "guest_Voronoi_volume_A3": 17.0, "largest_move_of_the_host_A": 0.76, "guest_Bader_charge_e": -1.93, "segregation_energy_eV": -0.58}}, {"form": "in place of Cu, 1.7 Å from the plane", "such_places_per_nm2": 1.21, "r²SCAN": {"site_without_the_guest": {"neighbours": "8 Al at a mean 2.58 Å and 2 Cu at a mean 2.70 Å", "Voronoi_volume_A3": 13.3}, "guest_off_that_site_A": 1.18, "guest_to_neighbours_A": {"Al": [2.3, 2.4, 2.45, 2.57, 2.64]}, "guest_Voronoi_volume_A3": 16.3, "largest_move_of_the_host_A": 0.83, "guest_Bader_charge_e": -1.84, "segregation_energy_eV": -0.55}}, {"form": "in place of Cu, 1.1 Å from the plane (the tightest site)", "such_places_per_nm2": 1.21, "r²SCAN": {"site_without_the_guest": {"neighbours": "8 Al at a mean 2.55 Å and 2 Cu at a mean 2.48 Å", "Voronoi_volume_A3": 12.3}, "guest_off_that_site_A": 1.05, "guest_to_neighbours_A": {"Al": [2.31, 2.33, 2.42, 2.58, 2.65], "Cu": [2.42]}, "guest_Voronoi_volume_A3": 15.2, "largest_move_of_the_host_A": 0.75, "guest_Bader_charge_e": -1.8, "segregation_energy_eV": 0.06}}], "lowest_form": {"segregation_energy_eV": {"r²SCAN": -0.99, "PBEsol": -1.15, "RPBE": -0.9}, "agreement": "The methods agree on the sign. In r²SCAN, PBEsol and RPBE the boundary binds the guest. They span 0.25 eV, or 22% of the largest."}, "cohesion": {"method": "The cell is parted at the weakest cut that was found for the clean boundary (others may be as weak) by 13 Å of vacuum, with a dipole correction, and relaxed. The change in the work of separation is the guest's energy on the faces less that in its lowest form at the boundary (Rice and Wang's measure), so a positive one strengthens it and a negative one embrittles it. This is ideal brittle parting, with no plasticity, and it matters only as far as the guest gathers there. r²SCAN relaxed 7 of the potential's forms on the faces.", "lab_check": "Too few measurements could be compared to pass or fail our changes to cohesion in conducting compounds. r²SCAN had the right sign for 0 of 2 guests that mechanical tests find to strengthen NiAl's boundaries, or for 2 of 2 with the guest left where the cut finds it. No other compound was checked.", "doubts": ["Some of these results are doubtful; see the notes after them."], "with_the_guest_in_its_lowest_form_on_or_just_under_either_face": {"form": "1.5 Å beyond the outermost plane of a face that ends in Al, with one Cu site left empty on the other face", "r²SCAN": {"site_without_the_guest": {"neighbours": "5 Al at a mean 2.45 Å and 2 Cu at a mean 2.58 Å"}, "guest_to_neighbours_A": {"Al": [2.25, 2.27], "Cu": [2.46]}, "largest_move_of_the_host_A": 2.28, "change_in_work_function_eV": 0.14}}, "with_the_guest_left_where_that_cut_finds_it": "the same form", "notes_on_the_results": {"doubts": ["A form that counts on the faces moves three or more of the host's atoms by over 0.6 Å in this narrow cell, so its energy may depend on the coverage. ", "So its faces are metastable, and the value of a guest that disturbs them is unsure by up to about 0.7 eV."]}}, "structure": {"about": "The lowest form at the boundary, relaxed in r²SCAN, in Å, from the guest outwards. The boundary is normal to z.", "cell": [[8.487, 4.875, 0.0], [0.0, 9.75, 0.0], [0.0, 0.0, 24.134]], "atoms": "S 0.00 0.00 0.00; Al 1.84 0.22 1.31; Al -1.75 0.27 1.42; Al -0.19 -2.33 0.10; Al 0.70 0.08 -2.38; Al -2.15 1.27 -1.92; Al 2.05 2.12 -1.11; Al -0.06 3.32 0.04; Al -3.15 -0.94 -0.57; Cu 2.07 -2.34 1.36; Cu 0.04 -2.51 -2.33; Cu -0.06 2.54 -2.32; Cu -2.30 -2.30 1.32; Cu 3.46 -0.99 -0.17; Cu 2.06 2.67 1.29; Al -0.10 -2.33 2.85; Cu -2.14 2.68 1.38; Al 2.11 -2.94 -1.04; Al -0.05 2.56 2.78; Al -2.11 -1.17 -3.10; Al -0.11 0.24 4.10; Cu 1.99 -1.04 3.46; Al 3.44 0.14 -2.41; Cu -2.23 -1.06 3.44; Al -2.10 -3.50 -1.63; Al -4.12 1.49 0.46; Al 4.24 1.37 0.41; Cu 0.01 -1.19 -4.40; Al -0.76 1.29 -4.44; Al 2.78 1.43 3.51; Al 4.19 -1.03 2.19; Al -3.03 1.43 3.51; Al 2.14 -2.44 -3.79; Al -1.43 -4.59 1.49; Al 2.14 2.46 -3.84; Cu 2.88 4.43 -0.31; Cu 4.24 -2.29 -2.24; Cu 4.21 2.54 -2.24; Al 0.78 4.85 -2.38; Al 1.27 5.13 1.51; Al 2.12 0.11 -5.10; Cu 2.04 3.82 3.50; Al -0.77 -3.61 -4.44; Al -3.03 -3.48 3.48; Cu 0.02 3.68 -4.48; Al -3.43 1.34 -4.49; Cu 2.01 0.14 5.57; Cu -2.22 0.12 5.53; Al 4.10 3.94 2.05; Al 1.24 -2.29 5.57; Al -1.46 -2.31 5.55; Cu 4.22 -1.14 -4.45; Al -0.10 -4.68 4.15; Cu -4.21 -1.18 -4.47; Al 1.25 2.58 5.57; Al -1.45 2.56 5.56; Al -2.12 -1.24 -5.88; Cu -0.01 0.01 -6.50; Al -2.68 -5.90 -0.68; Al 4.12 -1.13 4.94; Al 3.56 5.04 -2.56; Al -3.47 -3.57 -4.45; Al -0.11 0.05 6.96; Al 0.76 -2.41 -6.52; Al -2.11 -5.87 -3.22; Al 0.77 2.46 -6.54; Cu -2.21 -5.93 3.50; Al 4.14 3.75 4.90; Al 2.14 4.98 -5.12; Al 4.14 1.40 6.20; Al -2.12 1.29 -7.19; Cu -2.23 -4.75 5.55; Al 2.79 6.28 3.52; Al 3.47 -2.39 -6.54; Cu 2.01 5.02 5.59; Cu -4.23 0.04 -6.54; Cu 4.23 0.05 -6.55; Al 3.48 2.48 -6.54; Cu 2.02 1.35 7.65; Cu -2.24 1.32 7.62; Cu 0.01 -4.84 -6.52; Al 2.11 -0.06 -7.94; Al 2.80 -1.11 7.65; Al -3.03 -1.18 7.59; Al -2.14 -3.58 -7.19; Al -0.11 -4.82 6.98; Al -0.11 -2.29 8.30; Cu -0.01 1.21 -8.59; Cu 2.02 -3.53 7.68; Al -0.11 2.59 8.29; Cu -2.23 -3.55 7.63; Al -0.82 -1.26 -8.58; Al -2.14 -6.10 -5.94; Al 2.79 3.77 7.67; Cu -0.02 -3.65 -8.58; Al -0.79 3.61 -8.59; Al -3.47 -1.24 -8.62; Al 2.13 4.82 -7.94; Al -1.51 -0.05 9.51; Cu -4.23 1.26 -8.61; Cu 4.21 1.24 -8.66; Al 4.14 6.26 6.21; Al 1.30 0.13 9.68; Al 2.09 2.49 -9.31; Al 2.11 -2.42 -9.33; Al 4.14 1.14 8.98; Al -3.02 -6.05 7.62; Cu 2.04 -2.28 9.78; Al -2.11 1.08 -10.01; Cu 2.04 2.56 9.79; Cu -2.16 2.46 9.84; Cu -2.16 -2.45 9.88; Al 0.70 -0.15 -10.55; Al -1.47 -4.89 9.53; Al -2.15 -3.69 -10.00; Cu 0.01 2.39 -10.76; Cu 0.00 -2.49 -10.75; Al 1.37 5.04 9.77; Al -3.47 -6.09 -8.63; Al 3.45 -0.12 -10.61; Al 0.00 -1.75 11.05; Al -0.09 3.18 11.06; Al 4.12 -1.30 10.69; Al 0.60 4.82 -10.57; Al 4.16 6.13 9.00; Cu -0.75 0.73 11.67; Al 4.20 3.68 10.41; Al -2.22 -1.32 -11.54; Cu 4.10 2.45 -10.86; Cu 4.20 -2.46 -10.84; Al -3.26 1.06 11.53; Al 3.59 4.86 -10.55; Al 2.02 1.42 11.97; Cu -1.03 -4.05 11.76; Al -3.46 -3.82 11.51; Al 2.14 -3.20 12.03; Cu 2.16 3.86 11.94; Al -2.19 -6.12 -11.35"}, "run_times": ["relaxations with the learned potential PET-MAD, which propose the guest's sites, 3 runs (96 to 138 atoms): 96 to 326 s each on 16 vCPUs (Intel Xeon).", "r²SCAN relaxation, 38 runs (96 to 138 atoms): 84 to 964 s each on 8 vCPUs (AMD EPYC, Intel Xeon).", "r²SCAN single point, with a search for lower electronic states, in the DFT code, 2 runs (96 atoms): 333 to 375 s each on 8 vCPUs (AMD EPYC).", "PBEsol stresses of the perfect crystal, for its lattice, in the DFT code (6 atoms): 51 s on 16 vCPUs (AMD EPYC).", "PBEsol single point, with a search for lower electronic states, in the DFT code, 2 runs (96 atoms): 110 to 158 s each on 8 vCPUs (AMD EPYC).", "RPBE stresses of the perfect crystal, for its lattice, in the DFT code (6 atoms): 49 s on 16 vCPUs (AMD EPYC).", "RPBE single point, with a search for lower electronic states, in the DFT code, 2 runs (96 atoms): 114 to 138 s each on 8 vCPUs (AMD EPYC).", "r²SCAN single point, with a search for lower electronic states, in the DFT code (138 atoms): 32 s on one H100.", "r²SCAN single point, with a search for lower electronic states, in the DFT code, 8 runs (138 atoms): 287 to 892 s each on 16 vCPUs (AMD EPYC, Intel Xeon).", "PBEsol single point, with a search for lower electronic states, in the DFT code, 2 runs (138 atoms): 170 to 411 s each on 16 vCPUs (AMD EPYC, Intel Xeon).", "PBEsol single point, with a search for lower electronic states, in the DFT code (138 atoms): 16 s on one H100.", "RPBE single point, with a search for lower electronic states, in the DFT code, 2 runs (138 atoms): 258 to 417 s each on 16 vCPUs (AMD EPYC, Intel Xeon).", "RPBE single point, with a search for lower electronic states, in the DFT code (138 atoms): 16 s on one H200.", "r²SCAN single point, with a search for lower electronic states, in the DFT code (138 atoms): 51 s on one H200.", "PBEsol single point, with a search for lower electronic states, in the DFT code (138 atoms): 28 s on one H200.", "RPBE single point, with a search for lower electronic states, in the DFT code (138 atoms): 23 s on one H100."]}